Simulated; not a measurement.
{"formula": "Mo3RhB3", "space_group": "Cmcm", "property": "vacancy", "of": {"defect": "Mo vacancy", "site": ["Mo", "8f", 0, 0.2857, 0.1141], "charge": 0}, "method": {"name": "r²SCAN supercell, relaxed in a fixed cell", "program": "dft", "known_error": "In 25 pure metals the vacancy's energy was 0.3 eV from the measured one on average and up to 1.1 eV off; no alloy or metallic compound was checked, and of magnetic compounds only two oxides, whose O vacancies were 0.3 and 0.9 eV too high."}, "notes": ["It is in a supercell of 84 atoms that repeats every 9.2 Å.", "In the compound the chemical potential of Mo is at most its element's, and wherever it is lower, the vacancy costs less by as much.", "An element's sites are numbered in the order in which the structure lists them."], "structure": {"cell": {"a": 3.185, "b": 8.633, "c": 11.091}, "sites": [["Mo", "4c", 0, 0.0009, 0.25], ["Mo", "8f", 0, 0.2857, 0.1141], ["Rh", "4a", 0, 0, 0], ["B", "4c", 0, 0.7085, 0.25], ["B", "8f", 0, 0.4066, 0.6112]], "relaxed_in": "r²SCAN", "starting_structure": "a guess, made by putting other elements into another crystal's structure, and relaxing or resizing it with learned potentials"}, "values": {"formation_energy_with_its_atom_put_in_its_element_eV": 2.64, "the_same_with_no_atom_moved_eV": 2.94, "element_as": "bcc Mo (space group Im-3m)", "change_of_net_moment_muB": 0.0}, "ground_state": {"method": "r²SCAN", "program": "dft", "energy_above_hull_meV_per_atom": 29, "magnetic_order": "none"}, "notes_on_the_results": {"notes": ["Of the sites that DFT relaxed, the cheapest is Mo2.", "Relaxing moves the nearest atoms: 6 B by between 0.15 Å inwards and 0.07 Å outwards; 2 Rh by 0.11 Å inwards.", "A learned potential (PET-OMat) gave DFT its first guesses, and found no other low minimum by pushing the atoms around this vacancy. Also relaxed: Mo1, 0.49 eV higher (its largest move is B's 0.08 Å). That comparison is only on the relaxation's coarser k-points."]}, "run_times": {"this_property": ["The learned potential PET-OMat, relaxations of a supercell with a vacancy (83 atoms, 2 defect positions): 52 s on 16 vCPUs (Intel Xeon).", "r²SCAN relaxation in a fixed cell, 3 runs (18 k-points, 5 steps): from 54 s (83 atoms) to 1.9 min (84 atoms) on 16 vCPUs, summing to 3.9 min.", "r²SCAN single point, 8 runs: from 35 s (14 atoms, 960 k-points) to 5.0 min (83 atoms, 160 k-points) on 16 vCPUs, summing to 15 min.", "r²SCAN single point (14 atoms, 108 k-points): 22 s on 4 vCPUs (Intel Xeon).", "Together these used 5.2 vCPU-hours.", "Its runs, timed or not, include those on the perfect crystal, but not any shared ones behind its element's energy."]}}